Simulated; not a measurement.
{"formula": "Pd2ZnAl8", "space_group": "C2/m", "property": "plasma frequency and Fermi velocity", "method": {"name": "r²SCAN", "program": "The DFT code and BoltzTraP2 26.3.1", "known_error": "In our tests on 28 metals, its plasma frequencies missed the measured ones by 13% in the median and were mostly too high, most of all in the magnets Fe and FeSn, at 1.7 and 2.6 times the measured."}, "notes": ["BoltzTraP2 interpolated the bands from 2556 irreducible k-points. The sums over the Fermi surface are at 300 K, without spin–orbit coupling. The plasma frequency is Drude's, unscreened. All electrons are taken to have one mean free path λ, which isn't calculated. Correlations that make electrons heavier are left out."], "values": {"plasma_frequency_eV": 5.07, "rms_fermi_velocity_1e5_m_per_s": 8.87, "resistivity_times_mean_free_path_1e-16_ohm_m2": 18.1, "lowest_plasma_frequency_eV": 4.55, "highest_plasma_frequency_eV": 5.73, "resistivity_times_mean_free_path_along_best_axis_1e-16_ohm_m2": 14.3, "resistivity_times_mean_free_path_along_worst_axis_1e-16_ohm_m2": 22.6}, "structure": {"cell": {"a": 7.015, "b": 14.036, "c": 4.776, "beta": 132.47}, "sites": [["Pd", "4g", 0, 0.3407, 0], ["Zn", "2a", 0, 0, 0], ["Al", "4h", 0, 0.1001, 0.5], ["Al", "4i", 0.4366, 0, 0.6849], ["Al", "8j", 0.2487, 0.3196, 0.7534]], "relaxed_in": "r²SCAN", "starting_structure": "a calculated one from the Alexandria database"}, "ground_state": {"method": "r²SCAN", "program": "dft", "energy_above_hull_meV_per_atom": 54, "magnetic_order": "none"}, "notes_on_the_results": {"notes": ["The plasma frequency is 5.73 eV at 16° from the normal to the bc plane, 4.86 along b and 4.55 at 16° from c, with a root mean square of 5.07. On their own k-mesh, these sums have 0.20 states per eV and atom at the Fermi level.", "The resistivity times λ is 14.3 × 10⁻¹⁶ Ω m² at 16° from the normal to the bc plane, 19.3 along b and 22.6 at 16° from c, with a harmonic mean of 18.1."]}, "run_times": {"this_property": ["r²SCAN single point with band energies, 8 runs (11 atoms, 240 k-points): from 8 s (bands at 139 k-points) to 21 s (bands at 1,278 k-points) on 16 vCPUs (AMD EPYC), summing to 1.7 min.", "BoltzTraP2, band interpolation and Boltzmann transport, 4 runs (11 atoms): from 13 s (5 bands, 139 irreducible k-points) to 61 s (6 bands, 2,556 irreducible k-points) on 4 vCPUs (AMD EPYC), summing to 1.8 min.", "Together these used 35 vCPU-minutes."]}}